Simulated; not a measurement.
{"formula": "CsIrF6", "space_group": "R-3", "property": "relaxed structure and formation energy", "method": {"name": "r²SCAN", "program": "our DFT code", "known_error": "On oxides and halides in our tests, it missed measured formation enthalpies by 0.07 eV per atom and volumes by 1% on average. Its competing phases and elements may have used any of our builds. Put on one zero, their energies agreed within 0.13 meV per atom in nine of ten, but about one magnetic run in fifty ended in another state."}, "notes": ["A learned potential took the relaxation's first steps, and DFT finished it. No distortion of lower symmetry was looked for, except any that an order of spins or orbitals brings, so the crystal may be unstable against one.", "The values with spin–orbit coupling rest on a further run, with no atom moved and the spins started along c. All the others leave it out. In our tests on six compounds, our DFT code and VASP differed by 0.01 eV per atom on average in the coupling's effect on the formation energy.", "The hull is built from a list of measured and predicted phases of these elements, in the same method. Most of those were relaxed by a learned potential and then loosely by DFT, which in a few left the potential's cell as it was.", "In our tests the cohesive energies of 22 transition metals missed by 0.4 eV per atom on average, and a compound carries its elements' errors in proportion.", "The formation energy is relative to bcc Cs, fcc Ir and F₂ molecules.", "Its gap is called direct or indirect in the zone of the magnetic cell, which is twice as large as the crystal's primitive cell and folds its bands.", "The magnetic orders were compared without spin–orbit coupling, which is strong on Ir, and can change which is lowest.", "r²SCAN can choose the wrong magnetic order, or give one to a crystal that really has none."], "caution": "Some of these results are doubtful; see the notes after them.", "values": {"formation_energy_eV_per_atom": -2.162, "energy_above_hull_meV_per_atom": 0, "cohesive_energy_eV_per_atom": 3.8, "band_gap_eV": 0.5, "gap_is_direct": true, "least_direct_gap_eV": 0.5, "density_g_per_cm3": 5.16, "volume_Å3_per_atom": 17.65, "magnetic_order": "antiferromagnetic", "kind_of_order_is_decided_in_this_method": true, "net_moment_μB_per_formula_unit": 0.0, "formation_energy_with_spin_orbit_eV_per_atom": -2.188, "band_gap_with_spin_orbit_eV": 0.46, "dimensions_of_bonding": 3, "is_polar": false, "nearest_neighbours_Å": {"Ir–F": 1.89, "Cs–F": 3.11}, "neighbours": {"Cs": "12 F (6 at 3.11 and 6 at 3.27 Å) [distorted CsF₁₂ cuboctahedron]", "Ir": "6 F at 1.89 Å [IrF₆ octahedron]", "F": "1 Ir at 1.89 Å and 2 Cs at 3.11 and 3.27 Å"}, "shortest_distances_of_other_pairs_Å": {"Cs–Ir": 3.96}, "lowest_mixture_of_other_formulas": [{"formula": "Cs2IrF6", "space_group": "P-3m1", "share_of_atoms": 0.562, "formation_energy_eV_per_atom": -2.447, "structure_is_from": "the Materials Project"}, {"formula": "IrF6", "space_group": "Pnma", "share_of_atoms": 0.438, "formation_energy_eV_per_atom": -1.634, "structure_is_from": "the Materials Project"}], "energy_above_that_mixture_meV_per_atom": -71}, "structure": {"cell": {"a": 7.862, "c": 7.915}, "sites": [["Cs", "3a", 0, 0, 0], ["Ir", "3b", 0, 0, 0.5], ["F", "18f", 0.0477, 0.2172, 0.636]], "relaxed_in": "r²SCAN", "before_relaxation": {"source": "a calculated one, made by putting other elements into a structure from the Materials Project or the Crystallography Open Database and relaxing it with the learned potential PET-OMat", "space_group": "R-3", "cell": {"a": 8.14, "c": 8.25}, "sites": [["Cs", "3a", 0, 0, 0], ["Ir", "3b", 0, 0, 0.5], ["F", "18f", 0.0955, 0.2192, 0.637]]}}, "notes_on_the_results": {"notes": ["Another structure of this formula, one built by analogy with a form of LiIrF₆, in space group R-3m, lies 15 meV per atom above the crystal.", "Without a U, the gap in r²SCAN of a compound with moments on an open d shell can be several times too narrow.", "By the formula's charges, its Ir has four 5d electrons, and in an octahedron spin–orbit coupling usually leaves such an ion with no moment (J = 0). So the real crystal may well have no moments on Ir, and no order of them. In our tests K₂OsBr₆ and Ba₂YIrO₆ kept their moments even with the coupling, though both are really non-magnetic (Warzanowski et al., doi:10.1103/PhysRevB.108.125120, 2023; and Hammerath et al., arXiv:1707.06027, 2017)."]}, "run_times": {"relaxation_and_ground_state": ["Our DFT code, r²SCAN single point, 8 runs: from 7 s (8 atoms, 81 k-points, spin-polarised) to 24 s (8 atoms, 324 k-points, spin-polarised) on 4 vCPUs (Intel Xeon), summing to 88 s.", "Our DFT code, r²SCAN single point, 5 runs (spin-polarised): from 7 s (8 atoms, 432 k-points) to 11 s (16 atoms, 80 k-points, light settings) on 16 vCPUs (Intel Xeon), summing to 41 s.", "Our DFT code, r²SCAN relaxation (8 atoms, 162 k-points, spin-polarised, 8 steps): 8 s on 16 vCPUs (AMD EPYC).", "Our DFT code, r²SCAN single point with band energies, 2 runs (16 atoms, 162 k-points, spin-polarised): 13 s (bands at 36 k-points) and 16 s (bands at 102 k-points) on 16 vCPUs (Intel Xeon).", "Our DFT code, r²SCAN single point with band energies (16 atoms, 50 k-points, bands at 10 k-points, spin-polarised): 24 s on 4 vCPUs (Intel Xeon).", "Our DFT code, r²SCAN+SOC single point with band energies (16 atoms, 50 k-points, bands at 10 k-points): 23 s on 16 vCPUs (Intel Xeon).", "Together these used 34 vCPU-minutes."]}}